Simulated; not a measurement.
{"formula": "LiTlGa2Cl8", "space_group": "R-3", "property": "effective masses", "method": {"name": "r²SCAN+rVV10 without spin–orbit coupling or phonons, as the bare bands' conductivity masses, averaged over each edge's carriers at 300 K", "program": "The DFT code and BoltzTraP2 26.3.1"}, "notes": ["A carrier's mass is the harmonic mean over directions.", "The distance to the next band is the least at one k-point, among the states within 0.1 eV of the edge.", "Spin–orbit coupling on its heavy atoms can change the masses markedly.", "Coordinates of k are in the reciprocal axes of the conventional cell.", "The remaining notes are on the crystal's structure and ground state.", "Without spin–orbit coupling, the gap in r²SCAN+rVV10 of a halide of Tl or Pb is typically about 10% too narrow.", "With spin–orbit coupling a gap in r²SCAN+rVV10 is usually too narrow, so it needn't be nearer the real one than the gap without."], "caution": "Some of these results are doubtful; see the notes after them.", "structure": {"cell": {"a": 6.198, "c": 26.451}, "sites": [["Li", "3a", 0, 0, 0], ["Tl", "3b", 0, 0, 0.5], ["Ga", "6c", 0, 0, 0.2518], ["Cl", "6c", 0, 0, 0.1693], ["Cl", "18f", -0.0067, 0.3333, 0.7237]], "relaxed_in": "r²SCAN+rVV10", "starting_structure": "a calculated one from the Alexandria database"}, "values": {"electron_mass_mₑ": 1.4, "electron_masses_by_direction_mₑ": {"in the ab plane": 0.99, "along c": 6.1}, "electron_density_of_states_mass_mₑ": 1.9, "effective_density_of_conduction_states_at_300_K_per_cm3": 6.8e+19, "conduction_bottom_at": "Γ", "distance_to_the_next_conduction_band_eV": 0.22, "hole_mass_mₑ": 7.4, "hole_masses_by_direction_mₑ": {"in the ab plane": 7.9, "along c": 6.7}, "hole_density_of_states_mass_mₑ": 15, "effective_density_of_valence_states_at_300_K_per_cm3": 1.5e+21, "valence_top_at": "zone-boundary point k = (0.5, 0, 0.5)", "distance_to_the_next_valence_band_eV": 0.0}, "ground_state": {"method": "r²SCAN+rVV10", "program": "dft", "energy_above_hull_meV_per_atom": 0, "magnetic_order": "none"}, "notes_on_the_results": {"notes": ["HSE06 puts the conduction bottom near k = (0, 0, 0.78), so the electrons' masses may differ from these.", "With spin–orbit coupling the conduction bottom is at the zone-boundary point k = (0, 0, 1.5), so the electrons' masses may differ from these.", "A check of the slopes at some points suggests that the interpolation makes the holes about 10% too heavy."], "on_the_method": {"known_error": "We have no test on bands as narrow as its holes', whose masses depend strongly on the functional, and whose real carriers often hop as small polarons."}}, "run_times": {"this_property": ["r²SCAN+rVV10 single point with band energies, 2 runs (12 atoms, 32 k-points): 8 s (bands at 1 k-point) and 16 s (bands at 35 k-points) on 4 vCPUs (Intel Xeon).", "r²SCAN+rVV10 single point with band energies, 4 runs (12 atoms, 32 k-points): from 12 s (bands at 271 k-points) to 20 s (bands at 320 k-points) on 16 vCPUs (Intel Xeon), summing to 67 s.", "BoltzTraP2, band interpolation and Boltzmann transport (12 atoms, 9 bands, 528 irreducible k-points): 7 s on 4 vCPUs (AMD EPYC).", "Together these used 20 vCPU-minutes."]}}